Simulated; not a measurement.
{"formula": "Rb2NaLuI6", "space_group": "Fm-3m", "property": "effective masses", "method": {"name": "r²SCAN+rVV10 without spin–orbit coupling or phonons, as the bare bands' conductivity masses, averaged over each edge's carriers at 300 K", "program": "The DFT code and BoltzTraP2 26.3.1", "known_error": "In our tests against HSE06 with spin–orbit coupling, r²SCAN's mean masses were 8% off for the electrons of 12 semiconductors and 13% off for the holes of nine, which were mostly too light."}, "notes": ["The distance to the next band is the least at one k-point, among the states within 0.1 eV of the edge.", "Spin–orbit coupling on its heavy atoms can change the masses markedly.", "Spin–orbit coupling splits a degenerate valence top, and in our tests on nine cubic crystals made the holes' density-of-states mass 1.8 times lighter.", "The remaining notes are on the crystal's structure and ground state.", "The gap of a halide in r²SCAN+rVV10 is typically 25 to 35% too narrow, by our tests.", "With spin–orbit coupling a gap in r²SCAN+rVV10 is usually too narrow, so it needn't be nearer the real one than the gap without."], "values": {"electron_mass_mₑ": 1.3, "electron_density_of_states_mass_mₑ": 3.8, "effective_density_of_conduction_states_at_300_K_per_cm3": 1.8e+20, "conduction_bottom_at": "Γ", "distance_to_the_next_conduction_band_eV": 0.0, "hole_mass_mₑ": 1.2, "hole_density_of_states_mass_mₑ": 5.2, "effective_density_of_valence_states_at_300_K_per_cm3": 3e+20, "valence_top_at": "Γ", "distance_to_the_next_valence_band_eV": 0.0}, "structure": {"cell": {"a": 11.966}, "sites": [["Rb", "8c", 0.25, 0.25, 0.25], ["Na", "4a", 0, 0, 0], ["Lu", "4b", 0.5, 0.5, 0.5], ["I", "24e", 0.2545, 0, 0]], "relaxed_in": "r²SCAN+rVV10", "starting_structure": "a calculated one from the Alexandria database"}, "ground_state": {"method": "r²SCAN+rVV10", "program": "dft", "energy_above_hull_meV_per_atom": 41, "magnetic_order": "none"}, "notes_on_the_results": {"notes": ["Three bands meet at the conduction bottom, to within 5 meV.", "Three bands meet at the valence top, to within 5 meV."]}, "run_times": {"this_property": ["r²SCAN+rVV10 single point with band energies, 3 runs (10 atoms, 3×3×3 k-mesh): from 8 s (bands at 1 k-point) to 27 s (bands at 31 k-points) on 4 vCPUs (Intel Xeon), summing to 48 s.", "r²SCAN+rVV10 single point with band energies, 4 runs (10 atoms, 3×3×3 k-mesh): from 13 s (bands at 61 k-points) to 48 s (bands at 320 k-points) on 16 vCPUs (Intel Xeon), summing to 2.0 min.", "BoltzTraP2, band interpolation and Boltzmann transport (10 atoms, 10 bands, 259 irreducible k-points): 7 s on 4 vCPUs (Intel Xeon).", "Together these used 35 vCPU-minutes."]}}